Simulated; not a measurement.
{"formula": "Rb2In3", "space_group": "I4/mmm", "property": "surface energy and band edges", "of": {"face": "(1 1 0)", "termination": "half a plane of Rb, with In at 1.00 Å beneath it as cut"}, "method": {"name": "r²SCAN on a slab, with HSE06 for the band edges that are marked so", "program": "dft", "known_error": "In our tests on ten faces, ionisation energies were on average 0.4 eV off in HSE06 and 0.8 in r²SCAN, and up to 1.1 and 1.7 too low (MgO), and seven faces' affinities 0.3 and 0.4 eV off on average, and up to 0.9 and 1.2; the surface energy is untested."}, "notes": ["The band edges are the crystal's own, and leave out the face's states in the gap.", "The cut leaves half of one plane on each side, and a face that ends in a whole plane can have very different values.", "The cut breaks 20.5 Rb–In (3.83 to 4.23 Å), 5.1 Rb–Rb (4.12 Å) and 2.6 In–In (2.83 Å) bonds per nm², for the two new faces together.", "The slab is bare and stoichiometric. A learned potential (PET-OMat) chose its cut and starting positions, from which r²SCAN relaxed it, with its middle held. A reconstruction may have been missed."], "caution": "Some of these results are doubtful; see the notes after them.", "values": {"surface_energy_J_per_m2": null, "ionisation_energy_eV": 2.55, "electron_affinity_eV": 2.28, "ionisation_energy_hse06_eV": 2.67, "electron_affinity_hse06_eV": 2.18, "gap_at_face_eV": 0.12, "empty_surface_states_below_conduction_bottom_eV": 0.15, "tensile_surface_stress_averaged_over_directions_N_per_m": 0.6, "outer_atoms_move_out_from_slab_middle_A": {"Rb": 0.43}}, "structure": {"cell": {"a": 6.914, "c": 15.941}, "sites": [["Rb", "4d", 0, 0.5, 0.25], ["Rb", "4e", 0, 0, 0.3905], ["In", "4e", 0, 0, 0.1468], ["In", "8i", 0.2956, 0, 0]], "relaxed_in": "r²SCAN", "starting_structure": "a calculated one from the Materials Project", "slab": {"atoms": 50, "thickness_A": 24.4, "surface_cell": {"a": 9.35, "b": 9.35, "gamma": 117.0}}}, "ground_state": {"method": "r²SCAN", "program": "dft", "energy_above_hull_meV_per_atom": 0, "magnetic_order": "none"}, "notes_on_the_results": {"notes": ["Relaxed in a learned potential, the crystal would itself distort in this face's cell. That may have lowered the surface energy by up to 0.04 J/m², so it isn't given as a value. The slab's free planes may have distorted too, so its other values are less sure.", "Another cut of this face gives 0.39 J/m², as the mean of its two sides.", "The remaining notes are on the crystal's structure and ground state.", "In r²SCAN, a gap as narrow as this crystal's is often half the real one, or less."]}, "run_times": {"this_property": ["The learned potential PET-OMat, first guess at the structure, which DFT may not use (10 atoms): 8 s on 4 vCPUs (AMD EPYC).", "The learned potential PET-OMat, screening and relaxations of candidate slabs, 3 runs (at most 128 atoms): from 93 s (1 face) to 10 min (12 faces) on 16 vCPUs (AMD EPYC), summing to 14 min.", "r²SCAN relaxation in a fixed cell, 11 runs (cell with vacuum): from 32 s (50 atoms, 9 k-points, 6 steps) to 4.3 min (60 atoms, 12 k-points, 8 steps) on 16 vCPUs, summing to 20 min.", "r²SCAN single point, 14 runs: from 15 s (50 atoms, 9 k-points, cell with vacuum) to 4.3 min (60 atoms, 24 k-points, cell with vacuum) on 16 vCPUs, summing to 16 min.", "r²SCAN single point, 4 runs: from 19 s (10 atoms, 63 k-points) to 61 s (30 atoms, 9 k-points, cell with vacuum) on 4 vCPUs (Intel Xeon), summing to 2.6 min.", "HSE06 single point with band energies, 2 runs (10 atoms, 75 k-points): 39 s (bands at 3 k-points) and 44 s (bands at 5 k-points) on 16 vCPUs (AMD EPYC).", "r²SCAN single point with band energies (10 atoms, 75 k-points, bands at 1 k-point): 13 s on 4 vCPUs (Intel Xeon).", "r²SCAN single point with band energies (50 atoms, 9 k-points, bands at 14 k-points, cell with vacuum): 99 s on 16 vCPUs (Intel Xeon).", "HSE06 single point, 4 runs (cell with vacuum): from 66 s (20 atoms, 9 k-points) to 3.5 min (40 atoms, 3 k-points) on 16 vCPUs (Intel Xeon), summing to 8.8 min.", "Together these used 16 vCPU-hours.", "These runs were for 4 cuts of its faces together."]}}